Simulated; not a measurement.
{"film": "amorphous In–Ga–Zn oxide (In:Ga:Zn = 1:3:6)", "defect": "one H in an oxygen vacancy", "method": "Plane-wave PAW DFT in VASP 6.6.1, with the potentials In_d, Ga_d_GW, Zn, O and H, at 450 eV, in a periodic amorphous cell of about 72 metal atoms, made self-consistent at the one k-point (¼, ¼, ¼). Each run begins with a rough one in PBEsol, which in a charged cell gives a BRMIX warning, as it starts from neutral atoms. Every run is a single point at a structure that r²SCAN relaxed in our DFT code, in a cell that a learned potential had quenched. A defect's structure is a minimum from a search about one site. It needn't be the lowest there, nor its charge the stable one. The cell has one defect for about 100 O, and a uniform background cancels any charge. Its O are matched to the perfect film's by the least movement, which also names any vacant site, and a distance from the defect is from the nearest of that site and its H. r²SCAN and LAK are meta-GGAs, and HSE06 is a screened hybrid. A quadrupole coupling, as NMR sees it, is C_Q = eQV_zz/h, where V_zz is the largest principal value in size of the electric field gradient at the nucleus, with the atoms at rest and no spin. η is that tensor's asymmetry, from 0 to 1, and near 1 the sign of C_Q means little. Q is 2.85783 for ²H, −25.58 for ¹⁷O, 772 for ¹¹⁵In, 107 for ⁷¹Ga and 122 for ⁶⁷Zn, in mb (Pyykkö, Mol. Phys. 116, 1328, 2018), the last good to 8%. The cores are frozen, so their polarisation is left out. The atoms described are any H, any hydroxyl's O, the nearest metal to any H on metal and, where electrons are trapped, the nearby metal or pair of metals whose spheres gain most s electrons in r²SCAN. Beside an H, those must also match the metals that hold the electrons in our DFT code. If that leaves no O or no metal, the most changed one is added, which is that within 4 Å whose 1s level the defect moves most, up or down. In, Ga and Zn count as bonded to O within 2.65, 2.35 and 2.5 Å, and to H within 2.45, 2.2 and 2.25, and H to O within 1.3.", "film's_making": "The film is modelled by 8 cubic, periodic and stoichiometric cells of 154 atoms, with no surface and no hydrogen of their own. A learned potential cooled each from a melt, at 10 K/ps from 1,900 to 700 K, at no pressure. r²SCAN relaxed the cells to zero pressure, though a cube keeps a shear stress of about 1 GPa, and aged them: it put a vacancy (neutral, and +2) or a proton at each O, or a hydride beside each metal atom, relaxed, undid that and relaxed again, and kept any form that was over 0.04 eV lower with no O–O or metal–metal bond. A wider search can still find lower ones. A sputtered or ALD film isn't made so, and its structure may differ.", "known_errors": "Against PySCF's r²SCAN with all electrons in 11 small molecules, the gradients at In, Ga and Zn were on average 10 to 12% too small with the usual potentials, and 2 to 4% with semicore ones, which free the next s and p shells. With either they were about 4% too small at O, and 3% too large at H. In four cells of amorphous InGaZnO₄, semicore potentials raised In's by 10%, Ga's by 9% and Zn's by 4%. No value here is corrected for that. In five defects' cells with the usual potentials, a cutoff of 600 eV or four k-points moved an element's in r²SCAN by under 1% on average. No larger cell was tried, and no second code has repeated a film.", "lab_check": "Against seven measured couplings of Zn, Ga and O in crystalline oxides and hydroxides, r²SCAN's median miss was 20%, which misses our bar of 15%, LAK's 20% and HSE06's 18%. r²SCAN's were 20 to 26% too small at three Ga, 43% at the one Zn, and up to 17% too large at three O. With semicore potentials, which we tried afterwards, its median miss was 18%. We found none at In or H, or in a film.", "series": "Quadrupole couplings: single H atoms in oxygen vacancies in amorphous In–Ga–Zn oxide (In:Ga:Zn = 1:3:6)", "cell": {"name": "cell 4, site 91, from a later search", "atoms_with_no_defect": "In7 Ga21 Zn42 O84", "side_Å": 12.47, "film's_density_g/cm³": 5.44}, "charge": "−1", "hydrogen_is": "H on metal", "metals_about_the_vacant_site_in_the_perfect_film": "In2GaZn", "atoms_within_4_Å_of_the_defect_or_described_below,_by_their_numbers_in_this_cell,_xyz_in_Å": "the vacant site: 1.22 -0.13 -2.11; H 153: 0.00 0.00 0.00; Zn 57: -0.50 0.57 1.49; In 3: -0.43 0.11 -1.84; Ga 26: 1.11 -0.59 -4.00; Zn 56: 2.17 -2.18 -1.49; O 89: 2.82 -1.55 -3.18; O 102: -1.68 -1.00 1.59; O 101: 2.34 1.02 0.48; In 4: 2.46 2.04 -1.30; O 133: 0.39 -2.52 -0.86; In 5: -0.16 -2.44 1.26; O 105: 0.37 2.47 -1.31; O 96: -1.35 2.26 1.26; O 132: 2.30 0.42 -4.98; O 114: -2.30 1.11 -1.82; O 109: 4.23 0.76 -1.57; O 81: -0.60 -0.02 -4.74; O 103: 0.72 1.23 2.96; O 97: 0.72 -2.44 -4.49; Zn 59: 4.46 -0.53 -3.04; Zn 28: 1.74 2.36 1.74; O 144: -1.74 -1.76 -2.65; O 71: 0.80 -1.69 2.87; Zn 50: -0.35 -3.13 -2.79; O 142: 2.17 3.08 -3.09; Zn 62: -0.75 3.53 -0.03; In 6: 3.88 -0.36 0.37; Ga 20: -3.40 -0.85 1.13; O 78: 3.71 -2.28 -0.38; Zn 63: 2.00 -0.20 3.22; Ga 12: -3.53 1.67 -0.60; Ga 14: 0.27 3.68 -2.71", "about_this_form": ["In r²SCAN this form's highest filled level lies over the conduction edge or within 0.3 eV of it, so in a larger cell the band may take its electrons.", "Its H is bonded as at charge +1, and metals nearby trap the two further electrons. Except in Ga-rich films with no In, such forms nearly always lie over their site's form at +1 in HSE06, even with the Fermi level at the conduction edge."], "nuclei": [{"nucleus": "²H of atom 153", "is": "an H on metal", "neighbours_(and_how_many_O_each_metal_has)": "Zn at 1.67 Å (3 O), In at 1.90 Å (3 O); nearest O at 2.52 and 2.60 Å", "C_Q_MHz": {"r²SCAN": 0.068, "LAK": 0.07, "HSE06": 0.071}, "η": {"r²SCAN": 0.19, "LAK": 0.19, "HSE06": 0.19}}, {"nucleus": "¹⁷O of atom 102", "is": "the most changed O within 4 Å", "neighbours_(and_how_many_O_each_metal_has)": "Ga at 1.78 Å (4 O), Zn at 1.96 Å (3 O), In at 2.12 Å (5 O)", "from_the_defect_Å": 2.52, "in_the_perfect_film": "Ga at 1.87 Å (4 O), Zn at 2.09 Å (4 O), In at 2.19 Å (5 O), In at 2.50 Å (6 O)", "moved_from_there_Å": 1.06, "in_the_perfect_film_in_r²SCAN": {"C_Q_MHz": -3.53, "η": 0.45}, "C_Q_MHz": {"r²SCAN": 4.99, "LAK": 4.61, "HSE06": 5.17}, "η": {"r²SCAN": 0.67, "LAK": 0.67, "HSE06": 0.71}}, {"nucleus": "⁶⁷Zn of atom 57", "is": "the nearest metal to an H on metal", "neighbours": "O at 1.91, 1.96 and 2.02 Å; H at 1.67 Å; nearest metal Zn at 2.88 Å", "from_the_defect_Å": 1.67, "in_the_perfect_film": "O at 1.97, 2.00, 2.09 and 2.11 Å; nearest metal Zn at 2.80 Å", "moved_from_there_Å": 0.52, "in_the_perfect_film_in_r²SCAN": {"C_Q_MHz": 43.1, "η": 0.03}, "C_Q_MHz": {"r²SCAN": -17.9, "LAK": -18.1, "HSE06": -18.4}, "η": {"r²SCAN": 0.38, "LAK": 0.39, "HSE06": 0.37}}, {"nucleus": "¹¹⁵In of atom 3", "is": "a metal with a share of the trapped electrons", "neighbours": "O at 2.12, 2.42 and 2.55 Å; H at 1.90 Å; nearest metal Ga at 2.74 Å", "from_the_defect_Å": 1.69, "in_the_perfect_film": "O at 2.03, 2.08, 2.19, 2.46, 2.48 and 2.50 Å; nearest metal Ga at 3.16 Å", "moved_from_there_Å": 0.42, "s_electrons_gained_in_r²SCAN": 0.19, "in_the_perfect_film_in_r²SCAN": {"C_Q_MHz": -378, "η": 0.84}, "C_Q_MHz": {"r²SCAN": -329, "LAK": -344, "HSE06": -355}, "η": {"r²SCAN": 0.94, "LAK": 0.9, "HSE06": 0.89}}, {"nucleus": "⁷¹Ga of atom 26", "is": "a metal with a share of the trapped electrons", "neighbours": "O at 1.85, 1.95, 1.95 and 2.12 Å; nearest metal In at 2.74 Å", "from_the_defect_Å": 1.94, "in_the_perfect_film": "O at 1.82, 1.92, 1.94, 1.95 and 2.06 Å; nearest metal Zn at 2.87 Å", "moved_from_there_Å": 0.16, "s_electrons_gained_in_r²SCAN": 0.06, "in_the_perfect_film_in_r²SCAN": {"C_Q_MHz": -11.0, "η": 0.36}, "C_Q_MHz": {"r²SCAN": -11.7, "LAK": -11.8, "HSE06": -12.1}, "η": {"r²SCAN": 0.45, "LAK": 0.3, "HSE06": 0.46}}], "other_atoms_within_4_Å": {"columns": "the atom (and its neighbours), its distance from the defect in Å, C_Q in MHz in the perfect film in r²SCAN, the same here in r²SCAN, LAK and HSE06, and η here in r²SCAN", "rows": ["Zn 56 (4 O) 2.34 34.1 39.9 40.5 40.4 0.27", "O 89 (InGaZn2) 2.39 -1.71 1.17 1.14 1.19 0.97", "O 101 (In2Zn) 2.59 -2.85 4.17 3.84 4.37 0.65", "In 4 (5 O, was 6 O) 2.62 182 -280 -277 -296 0.89", "O 133 (InGaZn2) 2.70 -2.88 -2.99 -2.88 -3.14 0.53", "In 5 (5 O) 2.75 200 206 203 216 0.62", "O 105 (In2GaZn) 2.82 -2.36 -2.06 -1.98 -2.16 0.83", "O 96 (InZn2) 2.92 6.03 5.26 4.99 5.45 0.36", "O 132 (InGaZn) 3.11 4.86 4.93 4.55 5.20 0.44", "O 114 (InGaZn) 3.14 6.22 6.13 5.78 6.35 0.51", "O 109 (In2Zn2) 3.19 -1.48 -1.32 -1.21 -1.40 0.52", "O 81 (Ga2Zn, was InGa2Zn) 3.20 2.61 4.48 4.07 4.73 0.22", "O 103 (Zn4) 3.28 -2.26 -1.85 -1.71 -1.91 0.56", "O 97 (InGaZn2) 3.35 -2.46 -1.91 -1.77 -1.96 0.90", "Zn 59 (4 O) 3.40 18.8 23.4 24.0 24.0 0.35", "Zn 28 (4 O) 3.41 -9.6 11.6 11.7 11.9 0.66", "O 144 (InZn3) 3.42 -1.81 -2.21 -2.12 -2.29 0.21", "O 71 (InZn2, was InZn3) 3.42 4.47 4.73 4.26 4.95 0.54", "Zn 50 (5 O, was 6 O) 3.46 -16.9 -18.3 -18.6 -18.8 0.48", "O 142 (InGa2) 3.49 4.79 4.42 4.13 4.61 0.71", "Zn 62 (4 O) 3.61 -22.3 -26.3 -26.7 -27.5 0.42", "In 6 (5 O) 3.65 242 247 244 263 0.40", "Ga 20 (4 O) 3.68 -8.7 -14.2 -14.2 -14.9 0.77", "O 78 (InZn2) 3.72 4.71 4.46 4.13 4.65 0.83", "Zn 63 (4 O, was 5 O) 3.80 -27.7 18.0 18.4 18.8 0.84", "Ga 12 (4 O) 3.96 -23.9 -25.6 -25.7 -26.7 0.82", "Ga 14 (5 O) 3.97 -16.6 23.4 23.6 24.1 0.80"]}, "run_times": ["r²SCAN ground state, with core levels and field gradients, in VASP, 2 runs (154 atoms): 477 to 519 s each on 16 vCPUs (Intel Xeon).", "LAK ground state, with core levels and field gradients, in VASP (154 atoms): 910 s on 16 vCPUs (AMD EPYC).", "HSE06 ground state, with core levels and field gradients, in VASP (154 atoms): 2,194 s on 16 vCPUs (AMD EPYC)."]}